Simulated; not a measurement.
{"formula": "Mn(NH3)2Br2", "space_group": "C2/m", "property": "Bader charges", "method": {"name": "r²SCAN+U+rVV10 (U = 1.7 eV on Mn), with Bader's analysis of the density", "program": "our DFT code", "known_error": "In our tests on over 100 crystals, our DFT code's and VASP's mean charges of an element differed by 0.01 e in the median, and by about 0.3 e at most, in perchlorates, where our DFT code's match a calculation with all the electrons."}, "notes": ["A Bader charge is not an oxidation state: in a salt it's usually smaller, and in an alloy it also counts how the atoms share the space.", "Our own script averages the atoms' charges, and gives any maximum of the density on a bond between two like atoms of a non-metal or metalloid to those atoms.", "The remaining notes are on the crystal's structure and ground state.", "In our tests on oxides of divalent Mn or Ni, the gap in r²SCAN with a U was mostly too narrow, by up to 1.8 eV.", "r²SCAN+U+rVV10 can choose the wrong magnetic order, or give one to a crystal that really has none."], "structure": {"cell": {"a": 8.384, "b": 8.329, "c": 3.996, "beta": 90.6}, "sites": [["Mn", "2a", 0, 0, 0], ["N", "4i", 0.2597, 0, 0.0053], ["H", "4i", 0.3084, 0, 0.7732], ["H", "8j", 0.1935, 0.4023, 0.8746], ["Br", "4h", 0, 0.2289, 0.5]], "relaxed_in": "r²SCAN+U+rVV10 (U = 1.7 eV on Mn)", "starting_structure": "a guess, made by putting other elements into another crystal's structure, and relaxing or resizing it with learned potentials"}, "values": {"mean_charges_e": {"Mn": 1.41, "N": -1.21, "H": 0.42, "Br": -0.74}, "mean_basin_volumes_Å3": {"Mn": 11.9, "N": 15.9, "H": 3.8, "Br": 36.5}}, "ground_state": {"method": "r²SCAN+U+rVV10", "program": "our DFT code", "energy_above_hull_meV_per_atom": 0, "magnetic_order": "antiferromagnetic"}, "run_times": {"this_property": ["Our DFT code, r²SCAN+U+rVV10 single point with Bader charges (22 atoms, 150 k-points, spin-polarised): 47 s on 16 vCPUs (Intel Xeon)."]}}